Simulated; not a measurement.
{"formula": "ZrTi2O6", "space_group": "Cm", "property": "surface energy and band edges", "of": {"face": "(0 1 0)", "termination": "ZrTi2O6, with ZrTi2O6 at 1.83 Å beneath it as cut"}, "method": {"name": "r²SCAN on a slab, with HSE06 for the band edges that are marked so", "program": "dft", "known_error": "In our tests on ten faces, ionisation energies were on average 0.4 eV off in HSE06 and 0.8 in r²SCAN, and up to 1.1 and 1.7 too low (MgO), and seven faces' affinities 0.3 and 0.4 eV off on average, and up to 0.9 and 1.2; the surface energy is untested."}, "notes": ["The cut breaks 7.0 Ti–O (1.90 to 1.91 Å) and 7.0 Zr–O (2.11 to 2.32 Å) bonds per nm², for the two new faces together.", "The slab is bare and stoichiometric. A learned potential (PET-OMat) chose its cut and starting positions, from which r²SCAN relaxed it, with its middle held. A reconstruction may have been missed.", "The remaining notes are on the crystal's structure and ground state.", "In a wide-gap oxide of Ti, V, Nb, Ta, Mo or W, the gap in r²SCAN is typically 0 to 15% below the measured edge of absorption, by our tests."], "caution": "Some of these results are doubtful; see the notes after them.", "values": {"surface_energy_J_per_m2": 0.97, "ionisation_energy_eV": 7.09, "electron_affinity_eV": 3.65, "ionisation_energy_hse06_eV": 7.76, "electron_affinity_hse06_eV": 3.09, "gap_at_face_eV": 3.44, "tensile_surface_stress_averaged_over_directions_N_per_m": 1.6, "outer_atoms_move_out_from_slab_middle_A": {"Ti": -0.08, "O": {"least": -0.39, "greatest": 0.33}, "Zr": -0.35}}, "structure": {"cell": {"a": 9.819, "b": 3.653, "c": 6.625, "beta": 118.86}, "sites": [["Zr", "2a", 0, 0, 0], ["Ti", "2a", 0.1547, 0, 0.6007], ["Ti", "2a", 0.7991, 0, 0.3573], ["O", "2a", 0.2382, 0, 0.3471], ["O", "2a", 0.3344, 0, 0.8723], ["O", "2a", 0.6215, 0, 0.0568], ["O", "2a", 0.6812, 0, 0.5496], ["O", "2a", 0.9464, 0, 0.2632], ["O", "2a", 0.9913, 0, 0.6725]], "relaxed_in": "r²SCAN", "starting_structure": "a calculated one from the Alexandria database", "slab": {"atoms": 81, "thickness_A": 16.4, "surface_cell": {"a": 6.62, "b": 8.8, "gamma": 77.6}}}, "ground_state": {"method": "r²SCAN", "program": "dft", "energy_above_hull_meV_per_atom": 45, "magnetic_order": "none"}, "notes_on_the_results": {"notes": ["Relaxing forms new Zr–O bonds of 2.10 Å in place of severed ones.", "The surface stress isn't converged with thickness: a thinner slab gives 1.8 N/m.", "The remaining notes are on the crystal's structure and ground state.", "Another structure of this formula, one from the Materials Project in space group P1, lies 12 meV per atom below the crystal."]}, "run_times": {"this_property": ["The learned potential PET-OMat, first guess at the structure, which DFT may not use (9 atoms): 8 s on 4 vCPUs (AMD EPYC).", "The learned potential PET-OMat, screening and relaxations of candidate slabs, 5 runs (at most 128 atoms): from 91 s (1 face) to 8.9 min (15 faces) on 16 vCPUs (AMD EPYC), summing to 16 min.", "r²SCAN single point, 14 runs: from 23 s (36 atoms, 36 k-points, cell with vacuum) to 6.1 min (108 atoms, 54 k-points, cell with vacuum) on 16 vCPUs (AMD EPYC), summing to 20 min.", "r²SCAN single point, 6 runs: from 11 s (9 atoms, 180 k-points) to 31 s (54 atoms, 4 k-points, cell with vacuum) on 4 vCPUs (AMD EPYC), summing to 1.9 min.", "r²SCAN relaxation in a fixed cell, 2 runs (6 k-points, cell with vacuum): 29 s (54 atoms, 6 steps) and 51 s (81 atoms, 8 steps) on 16 vCPUs (AMD EPYC).", "r²SCAN single point with band energies (81 atoms, 12 k-points, bands at 20 k-points, cell with vacuum): 61 s on 16 vCPUs (AMD EPYC).", "r²SCAN single point with band energies, 2 runs (9 atoms, bands at 1 k-point): 7 s (60 k-points) and 8 s (72 k-points) on 4 vCPUs (AMD EPYC).", "HSE06 single point with band energies (9 atoms, 60 k-points, bands at 3 k-points): 15 s on 16 vCPUs (AMD EPYC).", "HSE06 single point (54 atoms, 4 k-points, cell with vacuum): 51 s on 16 vCPUs (AMD EPYC).", "Together these used 11 vCPU-hours.", "These runs were for 5 cuts of its faces together."]}}